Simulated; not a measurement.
{"series": "Wet etching of GeH(GeH₃)₂–H, with 6 further water molecules", "what_changes": "the etchant", "about": "These values are gathered from the members' own records, and the series may have further members that aren't given here. A pair of members is compared in the methods that have both. The methods disagree on it if two put it in opposite orders, each by more than any stated margin, and it's otherwise too close to tell if one is within that margin. Signs are counted likewise. A percentage is null where the mean size is within the margin. Agreement between methods doesn't show that they're right.", "quantities": [{"quantity": "the free-energy barrier at 25 °C, in kJ/mol, as the largest rise from the separate reactants, their complex or an intermediate", "methods_and_checks": ["Each cluster is a free molecule, whose name gives the bond that breaks after a dash, or as atoms 1 and 2 of its SMILES, and one step's rate isn't a film's etch rate. The functionals' values are def2-TZVPD single points by PySCF 2.15.1, in SMD water unless another continuum is named, on B3LYP-D4's structures, which a learned potential proposed, and with B3LYP-D4's vibrations. Any CCSD(T) is Psi4 1.11's DLPNO, with MP2's correction to the basis limit and ωB97M-V's solvation. The separate reactants are the cluster alone, and the etchant with its waters, each at 1 mol/L but for water, which is pure. Every method's barrier is along the path whose top is the lowest found by ωB97M-V, though it may start from a minimum beside that path, and every method's highest free energy is on that same path, which needn't be the lowest by the other methods. These calculations missed their check against measurements. ωB97M-V's barriers are 13 kJ/mol (17%) off on average for molecules in water, and order 49 of 53 clearly different pairs rightly, but its differences are about as far off as the measured ones are large. Against films' etch rates it's 27 kJ/mol (30%) off for Si, Ge and their compounds, and 44 (54%) too low for metals' oxides. It orders only 24 of 35 clear pairs of films rightly, and wrongly makes nitride faster than silica in dilute HF, and Ge slower than Si in H₂O₂.", {"for": ["OH⁻"], "about": "Water's own path also runs in such a bath, so a barrier above water's doesn't mean that this etchant slows the step."}, {"for": ["H₂O₂, as an oxidant", "HO₂⁻, as an oxidant"], "about": "In our oxidations by peroxides, ωB97M-V is on average 14 kJ/mol (about 12% of the barrier) above CCSD(T) at 100 highest saddles whose O–O is over 1.7 Å, by up to 49, but on average level with it at 292 shorter ones. So a barrier with a long O–O is probably too high, and its choice between two mechanisms with unlike O–O lengths is unreliable."}, {"for": ["H₂O₂, as an oxidant", "HO₂⁻, as an oxidant"], "about": "The products' complex is the lowest oxidised form that was found, which may lie further steps beyond the last saddle."}], "members": [{"member": "water", "note": "Direct.", "ωB97M-V": 192.5, "PBE0-D3(BJ)": 185.4, "r²SCAN-D4": 176.1, "LC-ωPBE-D3(BJ)": 190.4, "ωB97M-V in C-PCM": 208.4}, {"member": "OH⁻", "note": "Direct.", "ωB97M-V": 124.0, "PBE0-D3(BJ)": 126.1, "r²SCAN-D4": 123.3, "LC-ωPBE-D3(BJ)": 132.5, "ωB97M-V in C-PCM": 127.3}, {"member": "HF", "note": "Direct.", "ωB97M-V": 136.9, "PBE0-D3(BJ)": 134.3, "r²SCAN-D4": 122.9, "LC-ωPBE-D3(BJ)": 141.2, "ωB97M-V in C-PCM": 152.3}, {"member": "F⁻", "note": "Direct.", "ωB97M-V": 178.7, "PBE0-D3(BJ)": 167.8, "r²SCAN-D4": 158.0, "LC-ωPBE-D3(BJ)": 184.2, "ωB97M-V in C-PCM": 174.8}, {"member": "HF₂⁻", "note": "Direct.", "ωB97M-V": 135.9, "PBE0-D3(BJ)": 132.1, "r²SCAN-D4": 126.4, "LC-ωPBE-D3(BJ)": 136.5, "ωB97M-V in C-PCM": 143.6}, {"member": "H₂O₂, as an oxidant", "note": "Oxidation in one step. Its record lists a doubt.", "ωB97M-V": 159.7, "PBE0-D3(BJ)": 127.3, "r²SCAN-D4": 89.0, "LC-ωPBE-D3(BJ)": 181.7, "ωB97M-V in C-PCM": 181.4}, {"member": "HO₂⁻, as an oxidant", "note": "Oxidation in one step. Its record lists a doubt.", "ωB97M-V": 143.6, "PBE0-D3(BJ)": 114.9, "r²SCAN-D4": 83.5, "LC-ωPBE-D3(BJ)": 167.9, "ωB97M-V in C-PCM": 153.6}], "agreement": {"margin": 4.0, "all methods": {"on_each_member's_sign": {"agree": 7, "disagree": 0}, "on_each_pair's_order": {"agree": 11, "disagree": 7, "too_close_to_tell": 3}}, "PBE0-D3(BJ) against ωB97M-V": {"on_each_member's_sign": {"agree": 7, "disagree": 0}, "on_each_pair's_order": {"agree": 14, "disagree": 5, "too_close_to_tell": 2}, "mean_difference": -11.9, "mean_absolute_difference_as_percent_of_the_mean_size": 8.2, "mean_absolute_difference_in_changes_between_members_as_percent_of_their_mean_size": 51.9}, "r²SCAN-D4 against ωB97M-V": {"on_each_member's_sign": {"agree": 7, "disagree": 0}, "on_each_pair's_order": {"agree": 12, "disagree": 6, "too_close_to_tell": 3}, "mean_difference": -27.4, "mean_absolute_difference_as_percent_of_the_mean_size": 17.9, "mean_absolute_difference_in_changes_between_members_as_percent_of_their_mean_size": 101.3}, "LC-ωPBE-D3(BJ) against ωB97M-V": {"on_each_member's_sign": {"agree": 7, "disagree": 0}, "on_each_pair's_order": {"agree": 18, "disagree": 0, "too_close_to_tell": 3}, "mean_difference": 9.01, "mean_absolute_difference_as_percent_of_the_mean_size": 6.3, "mean_absolute_difference_in_changes_between_members_as_percent_of_their_mean_size": 40.2}, "ωB97M-V in C-PCM against ωB97M-V": {"on_each_member's_sign": {"agree": 7, "disagree": 0}, "on_each_pair's_order": {"agree": 18, "disagree": 1, "too_close_to_tell": 2}, "mean_difference": 10.0, "mean_absolute_difference_as_percent_of_the_mean_size": 7.3, "mean_absolute_difference_in_changes_between_members_as_percent_of_their_mean_size": 34.9}}}, {"quantity": "the path's highest free energy above the separate reactants at 25 °C, in kJ/mol", "methods_and_checks": ["Each cluster is a free molecule, whose name gives the bond that breaks after a dash, or as atoms 1 and 2 of its SMILES, and one step's rate isn't a film's etch rate. The functionals' values are def2-TZVPD single points by PySCF 2.15.1, in SMD water unless another continuum is named, on B3LYP-D4's structures, which a learned potential proposed, and with B3LYP-D4's vibrations. Any CCSD(T) is Psi4 1.11's DLPNO, with MP2's correction to the basis limit and ωB97M-V's solvation. The separate reactants are the cluster alone, and the etchant with its waters, each at 1 mol/L but for water, which is pure. Every method's barrier is along the path whose top is the lowest found by ωB97M-V, though it may start from a minimum beside that path, and every method's highest free energy is on that same path, which needn't be the lowest by the other methods. These calculations missed their check against measurements. ωB97M-V's barriers are 13 kJ/mol (17%) off on average for molecules in water, and order 49 of 53 clearly different pairs rightly, but its differences are about as far off as the measured ones are large. Against films' etch rates it's 27 kJ/mol (30%) off for Si, Ge and their compounds, and 44 (54%) too low for metals' oxides. It orders only 24 of 35 clear pairs of films rightly, and wrongly makes nitride faster than silica in dilute HF, and Ge slower than Si in H₂O₂.", {"for": ["OH⁻"], "about": "Water's own path also runs in such a bath, so a barrier above water's doesn't mean that this etchant slows the step."}, {"for": ["H₂O₂, as an oxidant", "HO₂⁻, as an oxidant"], "about": "In our oxidations by peroxides, ωB97M-V is on average 14 kJ/mol (about 12% of the barrier) above CCSD(T) at 100 highest saddles whose O–O is over 1.7 Å, by up to 49, but on average level with it at 292 shorter ones. So a barrier with a long O–O is probably too high, and its choice between two mechanisms with unlike O–O lengths is unreliable."}, {"for": ["H₂O₂, as an oxidant", "HO₂⁻, as an oxidant"], "about": "The products' complex is the lowest oxidised form that was found, which may lie further steps beyond the last saddle."}], "members": [{"member": "water", "ωB97M-V": 192.5, "PBE0-D3(BJ)": 185.4, "r²SCAN-D4": 176.1, "LC-ωPBE-D3(BJ)": 190.4, "ωB97M-V in C-PCM": 208.4}, {"member": "OH⁻", "ωB97M-V": 124.0, "PBE0-D3(BJ)": 126.1, "r²SCAN-D4": 123.3, "LC-ωPBE-D3(BJ)": 132.5, "ωB97M-V in C-PCM": 127.3}, {"member": "HF", "ωB97M-V": 136.9, "PBE0-D3(BJ)": 134.3, "r²SCAN-D4": 122.9, "LC-ωPBE-D3(BJ)": 141.2, "ωB97M-V in C-PCM": 152.3}, {"member": "F⁻", "ωB97M-V": 178.7, "PBE0-D3(BJ)": 167.8, "r²SCAN-D4": 158.0, "LC-ωPBE-D3(BJ)": 184.2, "ωB97M-V in C-PCM": 174.8}, {"member": "HF₂⁻", "ωB97M-V": 135.9, "PBE0-D3(BJ)": 132.1, "r²SCAN-D4": 126.4, "LC-ωPBE-D3(BJ)": 136.5, "ωB97M-V in C-PCM": 143.6}, {"member": "H₂O₂, as an oxidant", "ωB97M-V": 159.7, "PBE0-D3(BJ)": 127.3, "r²SCAN-D4": 89.0, "LC-ωPBE-D3(BJ)": 181.7, "ωB97M-V in C-PCM": 181.4}, {"member": "HO₂⁻, as an oxidant", "ωB97M-V": 143.6, "PBE0-D3(BJ)": 114.9, "r²SCAN-D4": 83.5, "LC-ωPBE-D3(BJ)": 167.9, "ωB97M-V in C-PCM": 153.6}], "agreement": {"margin": 4.0, "all methods": {"on_each_member's_sign": {"agree": 7, "disagree": 0}, "on_each_pair's_order": {"agree": 11, "disagree": 7, "too_close_to_tell": 3}}, "PBE0-D3(BJ) against ωB97M-V": {"on_each_member's_sign": {"agree": 7, "disagree": 0}, "on_each_pair's_order": {"agree": 14, "disagree": 5, "too_close_to_tell": 2}, "mean_difference": -11.9, "mean_absolute_difference_as_percent_of_the_mean_size": 8.2, "mean_absolute_difference_in_changes_between_members_as_percent_of_their_mean_size": 51.9}, "r²SCAN-D4 against ωB97M-V": {"on_each_member's_sign": {"agree": 7, "disagree": 0}, "on_each_pair's_order": {"agree": 12, "disagree": 6, "too_close_to_tell": 3}, "mean_difference": -27.4, "mean_absolute_difference_as_percent_of_the_mean_size": 17.9, "mean_absolute_difference_in_changes_between_members_as_percent_of_their_mean_size": 101.3}, "LC-ωPBE-D3(BJ) against ωB97M-V": {"on_each_member's_sign": {"agree": 7, "disagree": 0}, "on_each_pair's_order": {"agree": 18, "disagree": 0, "too_close_to_tell": 3}, "mean_difference": 9.01, "mean_absolute_difference_as_percent_of_the_mean_size": 6.3, "mean_absolute_difference_in_changes_between_members_as_percent_of_their_mean_size": 40.2}, "ωB97M-V in C-PCM against ωB97M-V": {"on_each_member's_sign": {"agree": 7, "disagree": 0}, "on_each_pair's_order": {"agree": 18, "disagree": 1, "too_close_to_tell": 2}, "mean_difference": 10.0, "mean_absolute_difference_as_percent_of_the_mean_size": 7.3, "mean_absolute_difference_in_changes_between_members_as_percent_of_their_mean_size": 34.9}}}, {"quantity": "the free energy of the whole reaction with the neutral reagent, between separate molecules with no explicit water at 25 °C, in kJ/mol", "methods_and_checks": ["Each cluster is a free molecule, whose name gives the bond that breaks after a dash, or as atoms 1 and 2 of its SMILES, and one step's rate isn't a film's etch rate. The functionals' values are def2-TZVPD single points by PySCF 2.15.1, in SMD water unless another continuum is named, on B3LYP-D4's structures, which a learned potential proposed, and with B3LYP-D4's vibrations. Any CCSD(T) is Psi4 1.11's DLPNO, with MP2's correction to the basis limit and ωB97M-V's solvation. The separate reactants are the cluster alone, and the etchant with its waters, each at 1 mol/L but for water, which is pure.", "Against eight measured equilibria, ωB97M-V's net reactions are 28 kJ/mol (109%) too favourable for the four in which HF replaces a borate's OH, and 6 (47%) off on average for the rest.", {"for": ["HF"], "about": "Against the NBS tables (Wagman et al., J. Phys. Chem. Ref. Data 11, Suppl. 2, 1982), ωB97M-V in SMD hydrates a lone HF 14 kJ/mol (43%) too weakly, and a water 4 kJ/mol (16%) too strongly, which by itself makes the side with HF too high."}], "members": [{"member": "water", "ωB97M-V": 6.4, "PBE0-D3(BJ)": 11.6, "r²SCAN-D4": 1.1, "LC-ωPBE-D3(BJ)": 10.6, "CCSD(T)": 9.6, "ωB97M-V in C-PCM": 5.1}, {"member": "HF", "ωB97M-V": -27.2, "PBE0-D3(BJ)": -18.7, "r²SCAN-D4": -31.8, "LC-ωPBE-D3(BJ)": -21.8, "CCSD(T)": -19.0, "ωB97M-V in C-PCM": -24.4}, {"member": "H₂O₂, as an oxidant", "ωB97M-V": -351.1, "PBE0-D3(BJ)": -346.7, "r²SCAN-D4": -348.1, "LC-ωPBE-D3(BJ)": -351.4, "CCSD(T)": -360.8, "ωB97M-V in C-PCM": -342.4}], "agreement": {"margin": 4.0, "all methods": {"on_each_member's_sign": {"agree": 2, "disagree": 0, "too_close_to_tell": 1}, "on_each_pair's_order": {"agree": 3, "disagree": 0}}, "PBE0-D3(BJ) against ωB97M-V": {"on_each_member's_sign": {"agree": 3, "disagree": 0}, "on_each_pair's_order": {"agree": 3, "disagree": 0}, "mean_difference": 6.03, "mean_absolute_difference_as_percent_of_the_mean_size": 4.7, "mean_absolute_difference_in_changes_between_members_as_percent_of_their_mean_size": 1.1}, "r²SCAN-D4 against ωB97M-V": {"on_each_member's_sign": {"agree": 2, "disagree": 0, "too_close_to_tell": 1}, "on_each_pair's_order": {"agree": 3, "disagree": 0}, "mean_difference": -2.3, "mean_absolute_difference_as_percent_of_the_mean_size": 3.4, "mean_absolute_difference_in_changes_between_members_as_percent_of_their_mean_size": 2.3}, "LC-ωPBE-D3(BJ) against ωB97M-V": {"on_each_member's_sign": {"agree": 3, "disagree": 0}, "on_each_pair's_order": {"agree": 3, "disagree": 0}, "mean_difference": 3.1, "mean_absolute_difference_as_percent_of_the_mean_size": 2.6, "mean_absolute_difference_in_changes_between_members_as_percent_of_their_mean_size": 1.6}, "CCSD(T) against ωB97M-V": {"on_each_member's_sign": {"agree": 3, "disagree": 0}, "on_each_pair's_order": {"agree": 3, "disagree": 0}, "mean_difference": 0.567, "mean_absolute_difference_as_percent_of_the_mean_size": 5.5, "mean_absolute_difference_in_changes_between_members_as_percent_of_their_mean_size": 5.0}, "ωB97M-V in C-PCM against ωB97M-V": {"on_each_member's_sign": {"agree": 3, "disagree": 0}, "on_each_pair's_order": {"agree": 3, "disagree": 0}, "mean_difference": 3.4, "mean_absolute_difference_as_percent_of_the_mean_size": 3.3, "mean_absolute_difference_in_changes_between_members_as_percent_of_their_mean_size": 2.8}}}]}